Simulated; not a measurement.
{"formula": "KLiMoO4", "space_group": "Cc", "property": "band gap", "method": {"name": "HSE06, without phonons or spin–orbit coupling, but for the values that name the coupling", "program": "dft"}, "notes": ["Coordinates of k are in the reciprocal axes of the conventional cell."], "structure": {"cell": {"a": 9.404, "b": 5.518, "c": 9.803, "beta": 111.67}, "sites": [["K", "4a", 0, 0.2116, 0], ["Li", "4a", 0.1203, 0.2381, 0.3702], ["Mo", "4a", 0.2455, 0.2484, 0.7469], ["O", "4a", 0.101, 0.0693, 0.7721], ["O", "4a", 0.2079, 0.4418, 0.2663], ["O", "4a", 0.2482, 0.1939, 0.5704], ["O", "4a", 0.4262, 0.1743, 0.8803]], "relaxed_in": "r²SCAN", "starting_structure": "a calculated one from the Open Quantum Materials Database"}, "values": {"band_gap_eV": 6.14, "gap_type": "direct", "valence_top_at": "zone-boundary point k = (1, 0, 0)", "conduction_bottom_at": "zone-boundary point k = (1, 0, 0)", "least_direct_gap_eV": 6.14, "band_gap_with_spin_orbit_eV": 6.13}, "ground_state": {"method": "r²SCAN", "program": "dft", "energy_above_hull_meV_per_atom": 0, "band_gap_eV": 5.04, "magnetic_order": "none"}, "notes_on_the_results": {"notes": ["The conduction bands are as low at a point near k = (0, 0.67, 0), to within 0.01 eV.", "The gap with spin–orbit coupling is HSE06's, less the 0.01 eV that the coupling takes from the gap in r²SCAN on this structure."], "on_the_method": {"known_error": "In our tests on 35 oxides of early transition metals to which it gave over 4 eV, HSE06's gap was always wider than the measured one, mostly an edge of absorption, by 1.0 eV on average."}}, "run_times": {"this_property": ["HSE06 single point with band energies (14 atoms, 24 k-points, bands at 5 k-points): 14 s on 16 vCPUs (AMD EPYC).", "r²SCAN+SOC single point with band energies (14 atoms, 48 k-points, with a search for the band edges over many further k-points): 67 s on 16 vCPUs (Intel Xeon).", "Together these used 22 vCPU-minutes.", "Of these, the runs added for a study of the band edges with spin–orbit coupling (methods run: r²SCAN+SOC) used 18 vCPU-minutes.", "A calculation may also rest on runs that weren't added for it."]}}